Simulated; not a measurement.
{"what": "Modifying a surface, as before an etch: added Cl, on bare AlN(10-10)", "coverage": "8 Cl atoms in the cell, which is 8.6 per nm², or 4/3 for each (1×1) cell of the unreconstructed face", "series": "The coverage changes, through 2, 4, 6, 8 and 12 in the cell.", "method": "Plane-wave PAW DFT in our DFT code, with a smooth cutoff centred on 570 eV, a Γ-centred 2×2 mesh, a dipole correction, and Gaussian smearing of 0.02 eV, extrapolated to zero. Slabs and gases were relaxed in r²SCAN+rVV10. RPBE, rev-vdW-DF2 and HSE06 are single points on the r²SCAN+rVV10 structures and lattice, and of those only rev-vdW-DF2 has dispersion. The cell keeps the untreated lattice, so a modified layer can be strained. Energies have no zero-point, thermal or spin–orbit terms, and none is a barrier. Each slab's energy had a search for lower electronic states, spin-polarised ones included (a lighter one in HSE06). Each gas is the lowest of a few shapes, in each functional's own lowest spin, which needn't be the measured ground state.", "starting_surface": "Al₄₈N₄₈, over 92.6 Å². The slab was cut from the bulk crystal, with 4 bilayers and a bare, relaxed back. The lowest 2 are held.", "search": "Basin hopping with short anneals, on the learned potentials PET-MAD-XS and PET-MAD-S (1.6), which have no spin, tried 8,346 structures, with the added atoms on the surface, in its bonds and beneath it. From the lowest, 200 more were tried on another learned potential. In at least one round the lowest there didn't count, as part of its layer had come off or stood too high. The lowest structures on like materials, at a lower coverage (repeated at other sites), at a neighbouring coverage (after a further search) and with other added elements were also tried here, first on a learned potential. The structure shown was missed by this coverage's own search, and found by a further search from a neighbouring coverage's lowest. The surface's own atoms could move, but none was added or lost. A structure didn't count if a molecule had come off, if two like added atoms had bonded, if one lay among the held atoms, or if it stood over 6 Å above the starting top. DFT calculated 25 of them and relaxed 17, with PET-MAD-S choosing the optimiser's steps. DFT ranked them without spin, apart from the few that had a search for lower states, and then tried 3 of the others again with spin. The lowest in this cell needn't be the real surface's form, nor one that it can reach.", "known_errors": "This surface's values haven't been checked against measurements. On elemental metals, r²SCAN+rVV10 overbound 14 measured adatoms by a mean 12% of their bonds (0.41 eV), and RPBE erred by 5%. Against nine measured enthalpies of reactions among main-group gases, the bare electronic energies were off by a mean 2% (0.16 eV) in r²SCAN+rVV10, 8% in RPBE, 5% in rev-vdW-DF2 and 2% in HSE06. Against four of tungsten's fluorides, which also lack spin–orbit coupling, r²SCAN+rVV10 overbound by a mean 7% (0.9 eV). Removal energies haven't been checked against measurements, and aren't etch rates. They can jump by several eV between coverages, with how well the hole heals. Of about 1,600 whose remaining atoms another calculation also reached, a fifth were over 10% lower with the rest in its lowest known form. RPBE's removal energies can be far below the others'. In one test each on Si, TiN and HfO₂, relaxing the slabs in RPBE at its own volume raised them by 1, 5 and 19% (up to 0.65 eV), which closed under a fifth of that difference. A second search, twice as hard and from another seed, ended over 0.05 eV a cell above or below the first in 3 of 78 plain overlayers, and in 33 of 76 rebuilt layers. Those 33 differed by a median 3% of the mean reaction energy (0.04 eV), and four by over 10%. On the same structures and one k-point, VASP differed from our DFT code by a mean 0.7% in both 173 reaction energies (0.01 eV) and 100 removal energies (0.03 eV). Lower structures can still have been missed. A rebuilt layer's shift of levels depends on the structure that its search ended in, which all the methods share. In 76 such layers a second search moved it by a mean 22% (0.24 eV) in r²SCAN+rVV10, and by up to 2 eV, with a change of sign. It moved 78 plain overlayers' shifts by a mean 4%, and seven of those by 0.05 to 0.5 eV.", "lowest_structure_in_r²SCAN+rVV10": "Back bonds broken in the cell: 7. Added atoms that lie beneath a neighbour: 0. Atoms other than H, N, O, S and halogens that lie over 1.2 Å from the starting places that they best match: 1 Al (up to 1.2 Å). New bonds among the surface's own atoms: 2 N–N and 3 Al–N. Formed, and still on the surface: 1 N₃.", "reaction_energies_eV (negative is downhill)": [{"reaction": "1/2 Cl₂(g) → Cl(surface)", "mean_from_the_starting_surface": {"r²SCAN+rVV10": -1.98, "RPBE": -1.46, "rev-vdW-DF2": -1.81, "HSE06": -1.71}, "methods_on_its_sign": "they agree", "mean_from_6_to_8_in_the_cell": {"r²SCAN+rVV10": -0.86, "RPBE": -0.18, "rev-vdW-DF2": -0.76, "HSE06": -0.49}}, {"reaction": "Cl(g) → Cl(surface)", "mean_from_the_starting_surface": {"r²SCAN+rVV10": -3.29, "RPBE": -2.75, "rev-vdW-DF2": -3.22, "HSE06": -3.01}, "methods_on_its_sign": "they agree"}, {"reaction": "HCl(g) → Cl(surface) + 1/2 H₂(g)", "mean_from_the_starting_surface": {"r²SCAN+rVV10": -1.02, "RPBE": -0.55, "rev-vdW-DF2": -0.94, "HSE06": -0.72}, "methods_on_its_sign": "they agree"}], "taking_off_an_atom": {"about": "The energy to take one atom of the surface into the gas, alone or with ligands from within 5 Å. PET-MAD-S ranked up to 12 unlike atoms that have enough within that reach, mostly with only their own and the nearest others, and DFT relaxed what the easiest of those left behind. That had no further search, so each value is an upper bound on its reaction's energy in this cell. A lone atom was taken from a modified site. Bonds and moves are net changes, since a like atom can drop into the hole. Only these products were tried.", "from_this_surface": [{"leaves_as": "AlCl₃(g)", "its_unpaired_electrons_in_r²SCAN+rVV10": 0, "energy_eV": {"r²SCAN+rVV10": 3.7, "RPBE": 1.15, "rev-vdW-DF2": 3.31, "HSE06": 2.64}, "methods_on_the_sign": "they agree", "bonds_cut": {"Al–N": 2, "Al–Cl": 6}, "net_bonds_gained_by_the_rest": {"Al–N": 1, "Al–Cl": -1}, "its_ligands": "It had 2 of its 3 ligands, but by the net change it left 1 of those behind, and took 2 from other atoms.", "atoms_tried": 7, "largest_move_of_the_rest_Å": 1.41}]}, "the_modified_layer": {"about": "All in r²SCAN+rVV10, as means over each group. For the surface's own atoms, two numbers are the values before and after the modification. Bonds are judged by distance. A back bond joins two of the starting surface's atoms, other than H and terminal groups, and counts as broken once it's 25% longer, its N is within 1.2 Å of another, or another atom has gone into it. ICOHP (more negative for a stronger covalent bond, and not a bond energy) and the bond order ICOBI come from our DFT code's own, still provisional projection, and compare only between bonds of the same elements. Bader's charges are left out where their basins are in doubt. Löwdin's depend on the projection, and show only trends.", "added_atoms": [{"atoms": "8 Cl, bonded to 2 Al", "height_over_those_Å": 1.66, "Bader_charge_e": -0.85, "Löwdin_charge_e": -0.17, "Cl–Al": {"length_Å": 2.326, "range_Å": [2.2, 2.4], "ICOHP_eV": -4.5, "ICOBI": 0.51}}], "lowest_and_highest_added_atom_over_the_starting_top_Å": [0.49, 2.09], "mean_distance_to_the_nearest_like_added_atom_Å": {"Cl": 3.11}, "the_surface's_atoms": [{"atoms": "2 Al, bonded to 1 Cl of the added atoms", "rise_Å": -0.17, "Bader_charge_e": [2.5, 2.48], "change_of_Löwdin_charge_e": -0.07, "back_bonds_an_atom": {"before": 4.0, "kept": 3.0, "broken": 1.0}, "kept_back_bonds": {"to": "N", "length_Å": [1.895, 1.845], "ICOHP_eV": [-5.48, -5.97], "ICOBI": [0.582, 0.653]}}, {"atoms": "7 Al, bonded to 2 Cl of the added atoms", "rise_Å": 0.41, "Bader_charge_e": [2.44, 2.49], "change_of_Löwdin_charge_e": -0.17, "back_bonds_an_atom": {"before": 3.1, "kept": 2.4, "broken": 0.7, "new": {"N": 0.4}}, "kept_back_bonds": {"to": "N", "length_Å": [1.833, 1.95], "ICOHP_eV": [-6.07, -5.01], "ICOBI": [0.711, 0.565]}}], "broken_back_bonds_in_the_cell": 7}, "levels_eV": {"about": "The edges are the highest filled and lowest empty levels on the mesh, from the vacuum over the top face. The whole slab's are often states of its untreated back, so the upper half's take only levels with a third or more of their weight above about the starting slab's middle, and can jump by 1 eV or more as a level crosses that share. They are a thin slab's, which may be surface states, and aren't the bulk's ionisation energy or electron affinity.", "edges": {"r²SCAN+rVV10": {"before": {"whole_slab": [-5.83, -2.68], "upper_half": [-5.83, -2.68]}, "after": {"whole_slab": [-7.58, -4.32], "upper_half": [-7.65, -3.38]}}, "HSE06": {"before": {"whole_slab": [-6.3, -2.43], "upper_half": [-6.3, -2.43]}, "after": {"whole_slab": [-8.18, -4.17], "upper_half": [-8.18, -2.86]}}}, "rise_of_the_vacuum_level_over_the_held_atoms'_potential": {"r²SCAN+rVV10": 1.76, "RPBE": 1.74, "rev-vdW-DF2": 1.64, "HSE06": 1.87}}, "other_structures": {"others_that_r²SCAN+rVV10_relaxed_to_within_0.01_to_0.2_eV_a_cell": 1, "some_with_other_sites_or_bonds (which needn't be the next lowest)": [{"r²SCAN+rVV10_energy_above_this_one_eV_a_cell": 2.07, "added_atoms": "4 Cl bonded to 2 Al; 2 Cl bonded to 1 Al; 2 Cl bonded to 3 Al, with at least one of those over 0.6 Å above it. Broken bonds of the surface's own: 11. New ones: 3."}, {"r²SCAN+rVV10_energy_above_this_one_eV_a_cell": 2.49, "added_atoms": "7 Cl bonded to 2 Al; 1 Cl bonded to 1 N. Broken bonds of the surface's own: 5. New ones: 5."}, {"r²SCAN+rVV10_energy_above_this_one_eV_a_cell": 2.49, "added_atoms": "5 Cl bonded to 1 Al; 1 Cl bonded to 1 Al and 1 N; 1 Cl bonded to 1 N; 1 Cl bonded to 2 Al. Broken bonds of the surface's own: 4. New ones: 3."}]}, "structure": {"about": "Relaxed in r²SCAN+rVV10, in Cartesian Å, and without its 48 deepest atoms.", "cell": [[10.556, 0.0, 0.0], [-4.685, 8.773, 0.0], [0.0, 0.0, 28.0]], "added": ["Cl 1.95 2.96 12.95", "Cl 4.69 4.42 12.94", "Cl -1.01 1.92 12.88", "Cl 7.21 6.26 12.85", "Cl 6.63 0.82 12.85", "Cl -0.79 8.05 12.85", "Cl 2.04 6.17 11.40", "Cl -0.67 4.66 11.35"], "others": ["N 4.48 7.63 13.36", "N 4.59 7.65 12.24", "Al 0.62 2.14 11.22", "Al 6.09 5.05 11.20", "Al 3.40 3.51 11.19", "Al 5.16 0.24 11.13", "Al -2.28 7.47 11.10", "Al 7.95 1.69 11.09", "N 4.70 7.59 11.00", "N 1.51 0.35 10.84", "N 7.06 3.33 10.81", "N 4.30 1.83 10.77", "N 1.87 3.04 10.06", "N 4.63 4.52 10.05", "N 9.62 1.64 10.04", "N 6.85 0.35 10.04", "N -0.57 7.67 10.03", "N -3.19 6.08 10.02", "Al 3.09 7.55 9.98", "Al 0.29 6.07 9.97", "Al 10.54 0.01 9.95", "Al 2.75 1.36 9.89", "Al 5.53 2.86 9.88", "Al 8.16 4.41 9.88", "Al 1.57 3.64 8.33", "Al 4.31 5.11 8.33", "N 0.66 5.36 8.31", "N 3.40 6.82 8.30", "Al -1.16 2.18 8.25", "Al 7.04 6.58 8.24", "N 6.12 8.24 8.20", "Al 6.63 0.75 8.19", "Al -0.79 8.07 8.19", "N -2.03 3.87 8.17", "N 3.01 0.94 8.11", "N 5.76 2.40 8.10", "N 3.19 3.92 7.35", "Al 1.77 6.58 7.34", "N 0.47 2.43 7.34", "N 5.93 5.35 7.34", "N 8.29 0.95 7.32", "Al 4.48 8.05 7.32", "Al -0.96 5.14 7.32", "N -1.87 6.79 7.32", "N 0.88 8.24 7.32", "Al 1.34 0.75 7.31", "Al 4.08 2.24 7.30", "Al 6.84 3.68 7.30"]}, "run_times": ["r²SCAN+rVV10 relaxation of the starting surface in our DFT code, with other functionals' single points (96 atoms): 544 s on 16 vCPUs (Intel Xeon).", "r²SCAN+rVV10 relaxations of a gas in our DFT code, with other functionals' single points, 5 runs (1 to 4 atoms): 29 to 291 s each on 8 vCPUs (AMD EPYC).", "relaxations with the treatment undone, on the learned potential PET-MAD-S (1.6): 23 s on 16 vCPUs (Intel Xeon).", "HSE06 single points in our DFT code, from r²SCAN+rVV10's states (96 atoms): 525 s on 32 vCPUs (AMD EPYC 9755).", "basin hopping on the learned potentials PET-MAD-XS and PET-MAD-S (1.6), 7 runs (104 atoms): 1,157 to 2,814 s each on 16 vCPUs (AMD EPYC, Intel Xeon).", "random changes to structures, with no calculation: 10 s on 4 vCPUs (AMD EPYC).", "relaxations with a learned potential, and not DFT, 9 runs (104 atoms): 1 to 28 s each on one shared H100.", "r²SCAN+rVV10 relaxations of a coverage's candidates in our DFT code, with other functionals' single points, 4 runs (104 atoms): 358 to 1,750 s each on 16 vCPUs (AMD EPYC, AMD EPYC 9755, Intel Xeon 6975P-C).", "r²SCAN+rVV10 relaxations of the surfaces that products leave behind, in our DFT code, with other functionals' single points (100 atoms): 387 s on 16 vCPUs (Intel Xeon 6975P-C).", "HSE06 single points in our DFT code, from r²SCAN+rVV10's states (104 atoms): 41 s on one H100."]}